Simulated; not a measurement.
{"formula": "AgIn(SO4)2", "space_group": "C2/m", "property": "refractive index and optical absorption", "method": {"name": "r²SCAN by independent particles, moved to HSE06's gap, without excitons, local fields, phonons or spin–orbit coupling", "program": "dft", "known_error": "In our tests on 54 crystals with direct gaps over 1.2 eV, it missed the refractive index measured below the gap by 3% on average, while Abbe numbers were about a quarter too high, and absorption near the edge was often only half the measured."}, "notes": ["The remaining notes are on the crystal's structure and ground state.", "r²SCAN puts Cu's and Ag's filled d levels too high, so such a compound's gap is typically 0.8 to 1.5 eV too narrow, and can close."], "structure": {"cell": {"a": 8.226, "b": 5.336, "c": 7.407, "beta": 89.82}, "sites": [["Ag", "2a", 0, 0, 0], ["In", "2c", 0, 0, 0.5], ["S", "4i", 0.359, 0, 0.2761], ["O", "4i", 0.2519, 0, 0.4375], ["O", "4i", 0.2747, 0, 0.1057], ["O", "8j", 0.0336, 0.2733, 0.711]], "relaxed_in": "r²SCAN", "starting_structure": "a calculated one, made by putting other elements into a structure from the Materials Project or the Crystallography Open Database and relaxing it with the learned potential PET-OMat"}, "values": {"refractive_index_at_long_wavelengths": 1.66, "electronic_permittivity": 2.76, "refractive_index_at_589_nm": 1.68, "refractive_index_at_589_nm_by_polarisation": {"along b": 1.67, "at 29° from a": 1.67, "at 29° from c": 1.7}, "birefringence_at_long_wavelengths": 0.034, "birefringence_at_589_nm": 0.037, "abbe_number": 61, "onset_of_direct_absorption_at_1_per_μm_eV": 5.07, "onset_above_band_gap_eV": 0.76, "onset_of_direct_absorption_at_10_per_μm_eV": 7.38, "direct_absorption_at_589_nm_per_μm": 0, "efficiency_of_an_ideal_solar_cell_0.5_μm_thick_by_direct_absorption_percent": 0.0}, "ground_state": {"method": "r²SCAN", "program": "dft", "energy_above_hull_meV_per_atom": 4, "magnetic_order": "none"}, "notes_on_the_results": {"notes": ["Every transition is moved up by 1.41 eV, which makes the least direct gap 4.56 eV, as in HSE06. The band gap in HSE06 is 4.31 eV, and without phonons nothing is absorbed between the two.", "The transition across r²SCAN's least direct gap, at Γ, is forbidden or nearly so: its Kane energy 2|p|²/m is under 0.01 eV. The first transition at that point whose mean Kane energy is 1 eV or more lies 2.94 eV higher.", "Direct absorption that is under 1 per μm, but can still matter in a thick piece, begins at the least direct gap of 4.56 eV.", "Some polarisation reaches 1 per μm at 4.93 eV, and at 5.34 eV all of them do, a spread of 0.41 eV. The first polarisation lies at 45° from a and the last along b, 90° apart.", "Up to 12 eV, the mean ε₂, smoothed, has peaks of 0.44 at 5.5 eV and 1.5 at 8.7 eV.", "The onsets share the error of HSE06's gap. In our tests on crystals other than halides to which it gave 4 to 6 eV, HSE06 missed 14 measured band gaps by 0.4 eV on average, nearly always too narrow, and 28 edges of absorption by as much, either way."]}, "run_times": {"this_property": ["HSE06 single point with band energies (12 atoms, 63 k-points, bands at 6 k-points): 19 s on 16 vCPUs (AMD EPYC).", "r²SCAN single point with independent-particle optics, 2 runs (12 atoms, 96 k-points): 22 s (1 k-point for the optics, 20 empty bands) and 4.0 min (36 empty bands) on 4 vCPUs (AMD EPYC).", "Together these used 22 vCPU-minutes."]}}